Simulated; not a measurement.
{"formula": "CuInTe2", "space_group": "I-42d", "property": "core-level shift in X-ray photoemission", "of": {"line": "Te 3d", "reference": "NiTe₂, in space group 164"}, "method": {"name": "r²SCAN without spin–orbit coupling, with a core electron taken out of one atom in a supercell of 64 atoms, and the valence electrons relaxed (ΔSCF). Our own script subtracts the reference crystal's result", "program": "VASP 6.6.1, with our DFT code and pydefect 0.10.1 for a charged supercell's images", "known_error": "In our tests on 31 lines of mostly covalent crystals with a gap and no oxygen or halogen, it missed the measured shifts by 0.3 eV on average, usually too high, and by about 0.9 in diamond, AlN and ZnS, while in ionic oxides most shifts were about 1 eV too high."}, "notes": ["The hole leaves the supercell charged. The screening part includes a correction of +0.14 eV for its periodic images, with the electrons' permittivity of 11.4 to 11.9 that our DFT code gives in r²SCAN.", "Counted from the valence band's top, as the known error's measurements of such crystals are too, a shift tells as much of that top as of the atom's charge. Counted from the Fermi level, as most spectra are, the line would lie higher by up to that top's real distance from the conduction band. The top is r²SCAN's, whose error differs between kinds of state, so a small shift between two crystals with unlike tops may be the functional's.", "If the valence band's top is mainly of the p states of Te, spin–orbit coupling would raise it, and the shift with it, by tenths of an eV.", "A positive shift is a higher binding energy than the reference's. The initial-state part is from the level's depth in the ground state, and the screening part is positive where the hole is screened less well than in the reference. Satellites, vibrations and surfaces are left out.", "The level's depth is from the crystal's own cell, and the screening part from two runs of the supercell with the same settings, with the hole and without. There the hole's atom is a species of its own, and the others may have softer PAW files.", "The reference was calculated at its measured structure.", "The remaining notes are on the crystal's structure and ground state.", "The ground state's two gaps alone don't show whether spin–orbit coupling has inverted the bands.", "r²SCAN+rVV10 puts Cu's and Ag's filled d levels too high, so such a compound's gap is typically 0.6 to 1.1 eV too narrow, and can close.", "With spin–orbit coupling a gap in r²SCAN+rVV10 is usually too narrow, unless the bands are inverted, so it needn't be nearer the real one than the gap without."], "structure": {"cell": {"a": 6.197, "c": 12.416}, "sites": [["Cu", "4a", 0, 0, 0], ["In", "4b", 0, 0, 0.5], ["Te", "8d", 0.2157, 0.25, 0.125]], "relaxed_in": "r²SCAN+rVV10", "starting_structure": "a measured one from the Crystallography Open Database"}, "values": {"binding_energy_from_the_valence_band_top_eV": 572.94, "binding_energy_shift_eV": 0.32, "initial_state_part_eV": -0.45, "screening_part_eV": 0.77, "counted_from": "the valence band's top", "reference_counted_from": "the Fermi level"}, "ground_state": {"method": "r²SCAN+rVV10", "program": "our DFT code", "energy_above_hull_meV_per_atom": 0, "magnetic_order": "none"}, "run_times": {"this_property": ["Our DFT code, r²SCAN DFPT permittivity and Born charges with their ground state (8 atoms, 147 k-points, 147-point k-mesh for the density and further k-points of its own for the field's response): 98 s on 16 vCPUs (AMD EPYC).", "pydefect, image-charge correction: 2 s on 4 vCPUs (AMD EPYC).", "Its runs, timed or not, include those on its reference."]}}